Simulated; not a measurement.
{"formula": "Zr2N2S", "space_group": "P6_3/mmc", "property": "Seebeck coefficient against doping and temperature", "of": {"carriers": "electrons"}, "method": {"name": "Boltzmann equation at a constant relaxation time, on HSE06's bands with spin–orbit coupling, as our own script fitted them to its levels and r²SCAN's", "program": "The DFT code and BoltzTraP2 26.3.1", "known_error": "In our tests on 16 doped crystals with gaps under 1 eV in r²SCAN, it missed 66 measured coefficients by 20 μV/K in the median, and nine in ten by under 70. Our checks add no k-points between the lines that a note describes, so a value can occasionally be off by several times what they show, above all where many bands cross near an edge, as in a supercell."}, "notes": ["Each mass is that of one parabolic band with as many electrons and the same conductivity or Seebeck coefficient.", "The values without an axis are for grains of all orientations side by side.", "While one sign of carrier conducts, the coefficient depends on how the relaxation time changes with energy, and not on its length. The second set of values has scattering in proportion to the density of states, which in doped crystals missed measurements by more, nearly always falling short, and sometimes had the wrong sign.", "The highest power factor is sought among the dopings of 10¹⁷ to 10²¹ per cm³ that give the coefficient the carriers' own sign, and leave the Fermi level within 0.5 eV of the gap.", "Doping only moves the Fermi level in the static crystal's bands, which is crude at 10²¹ per cm³. Phonon drag and polarons are left out, and whether the crystal can be so doped or so heated isn't calculated."], "values": {"net_doping_per_cm3": [1e+18, 1e+19, 1e+20, 1e+21], "seebeck_coefficient_microvolt_per_K": {"300 K": [-448, -254, -92, -24], "600 K": [-538, -341, -157, -47], "900 K": [-590, -393, -203, -68]}, "seebeck_coefficient_with_scattering_by_density_of_states_microvolt_per_K": {"300 K": [-403, -212, -63, -11], "600 K": [-491, -295, -118, -23], "900 K": [-541, -344, -158, -35]}, "seebeck_coefficient_by_axis_microvolt_per_K": {"a": {"300 K": [-449, -255, -93, -23], "600 K": [-539, -342, -159, -46], "900 K": [-593, -396, -206, -68]}, "c": {"300 K": [-446, -253, -89, -27], "600 K": [-530, -332, -145, -50], "900 K": [-576, -379, -188, -67]}}, "conductivity_over_relaxation_time_1e18_per_ohm_m_s": {"300 K": [0.067, 0.67, 6.6, 55], "600 K": [0.066, 0.65, 6.4, 55], "900 K": [0.063, 0.63, 6.2, 54]}, "conductivity_over_relaxation_time_by_axis_1e18_per_ohm_m_s": {"a": {"300 K": [0.083, 0.83, 8.2, 72], "600 K": [0.081, 0.81, 8.0, 72], "900 K": [0.08, 0.8, 7.8, 71]}, "c": {"300 K": [0.036, 0.36, 3.4, 22], "600 K": [0.034, 0.34, 3.2, 22], "900 K": [0.031, 0.31, 2.9, 22]}}, "undoped_seebeck_coefficient_microvolt_per_K": {"900 K": -124}, "undoped_seebeck_coefficient_with_scattering_by_density_of_states_microvolt_per_K": {"900 K": 136}, "undoped_seebeck_coefficient_by_axis_microvolt_per_K": {"a": {"900 K": -295}, "c": {"900 K": 326}}, "undoped_conductivity_over_relaxation_time_1e18_per_ohm_m_s": {"900 K": 0.00072}, "undoped_conductivity_over_relaxation_time_by_axis_1e18_per_ohm_m_s": {"a": {"900 K": 0.00078}, "c": {"900 K": 0.00059}}, "undoped_carriers_of_each_sign_per_cm3": {"900 K": 6200000000000000.0}, "fermi_level_above_the_conduction_band_bottom_eV": {"300 K": [-0.07, 0.0, 0.1, 0.47], "600 K": [-0.19, -0.07, 0.08, 0.47], "900 K": [-0.34, -0.16, 0.05, 0.46]}, "conductivity_mass_in_electron_masses": {"300 K": [0.42, 0.42, 0.43, 0.51], "600 K": [0.43, 0.43, 0.44, 0.51], "900 K": [0.44, 0.45, 0.45, 0.52]}, "seebeck_mass_in_electron_masses": {"300 K": [0.7, 0.7, 0.71, 0.79], "600 K": [0.7, 0.7, 0.7, 0.78], "900 K": [0.71, 0.71, 0.71, 0.77]}, "highest_power_factor_over_relaxation_time_1e10_W_per_m_K2_s": {"300 K": 6.0, "600 K": 16, "900 K": 28}, "doping_at_that_power_factor_per_cm3": {"300 K": 5e+19, "600 K": 1e+20, "900 K": 3e+20}, "seebeck_coefficient_at_that_power_factor_microvolt_per_K": {"300 K": -134, "600 K": -138, "900 K": -135}, "gap_of_these_bands_eV": 1.43}, "structure": {"cell": {"a": 3.617, "c": 12.87}, "sites": [["Zr", "4f", "1/3", "2/3", 0.1021], ["N", "4f", "1/3", "2/3", 0.5677], ["S", "2b", 0, 0, 0.25]], "relaxed_in": "r²SCAN", "starting_structure": "a measured one from the Crystallography Open Database"}, "ground_state": {"method": "r²SCAN", "program": "dft", "energy_above_hull_meV_per_atom": 0, "magnetic_order": "none"}, "notes_on_the_results": {"notes": ["The bands are r²SCAN's, corrected by a fit to HSE06's own levels at 40 k-points. Near the edges the fit misses a point that is left out of it by about 2 meV, on average.", "The bands have a gap of 1.43 eV, against a gap of 0.91 eV in r²SCAN with spin–orbit coupling.", "The sums count the calculated bands' states within 1.2 eV of the band edges, with BoltzTraP2's limit on the Fermi function's argument (fd._FD_XMAX) set to 60. For the second set, our script finds the mean squared velocity at each energy in bins of 0.005 meV, on up to eight randomly shifted k-meshes.", "BoltzTraP2 interpolated the bands from 162 k-points that symmetry leaves distinct, and misses further points near the edges by about 1 meV. The crystal's lattice planes lie up to 12.9 Å apart, so each k-point near a band edge was put on a line of 12 across the zone, at right angles to those planes. As a check, the sums were repeated with lines of half as many, and with a Fourier series that is smoother from one line to the next, each time with other random shifts. That changes the given tables of Seebeck coefficients and conductivities by 3% or less, with a coefficient's size taken as at least 86 μV/K and at most 500.", "The undoped values hang on the gap, and the coefficient above all on the assumption that electrons and holes have the same relaxation time. At 900 K the two sets disagree even in its sign, so the bands alone don't settle it. At 900 K they hold only for a perfect crystal, since a real one's defects can outnumber so few carriers. At 300 and 600 K so few carriers cross the gap that they aren't given.", "The remaining notes are on the crystal's structure and ground state.", "At its size, the gap in r²SCAN is typically 20 to 40% too narrow, by our tests, and can be under half the real one."]}, "run_times": {"this_property": ["r²SCAN+SOC single point with band energies, 4 runs (10 atoms, 98 k-points): from 9 s (bands at 17 k-points) to 17 s (bands at 79 k-points) on 16 vCPUs, summing to 56 s.", "r²SCAN+SOC single point with band energies, 2 runs (10 atoms, 98 k-points, bands at 10 k-points): 19 to 21 s each on 4 vCPUs (AMD EPYC).", "Gaussian-process model of a hybrid's correction to the bands, 3 runs: 1 to 2 s each on 4 vCPUs (Intel Xeon), summing to 4 s.", "HSE06+SOC single point with band energies, 2 runs (10 atoms, 50 k-points, light settings): 55 s (bands at 12 k-points) and 63 s (bands at 18 k-points) on 16 vCPUs (AMD EPYC).", "BoltzTraP2, band interpolation and Boltzmann transport, 3 runs (10 atoms, 9 bands): from 14 s to 14 s (both of those: 162 irreducible k-points) on 4 vCPUs (AMD EPYC), summing to 42 s.", "Together these used 52 vCPU-minutes."]}}